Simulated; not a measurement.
{"formula": "C9H10N4O2S", "space_group": "P-1", "property": "band gap", "method": {"name": "HSE06, without phonons or spin–orbit coupling, but for the values that name the coupling", "program": "dft", "known_error": ""}, "notes": ["Coordinates of k are in the reciprocal axes of the conventional cell."], "structure": {"cell": {"a": 6.394, "b": 8.754, "c": 9.392, "alpha": 72.75, "beta": 78.12, "gamma": 82.7}, "sites": [["C", "2i", 0.0658, 0.156, 0.1773], ["C", "2i", 0.0989, 0.9149, 0.8601], ["C", "2i", 0.1291, 0.8985, 0.3545], ["C", "2i", 0.1331, 0.0792, 0.785], ["C", "2i", 0.1454, 0.6054, 0.566], ["C", "2i", 0.1985, 0.6445, 0.0418], ["C", "2i", 0.2279, 0.8232, 0.9698], ["C", "2i", 0.3467, 0.1185, 0.3315], ["C", "2i", 0.3434, 0.5768, 0.148], ["H", "2i", -0.0269, 0.6262, 0.5973], ["H", "2i", 0.0333, 0.6242, 0.0987], ["H", "2i", 0.1862, 0.5399, 0.481], ["H", "2i", 0.2267, 0.5794, 0.9559], ["H", "2i", 0.2156, 0.5422, 0.6655], ["H", "2i", 0.3069, 0.2689, 0.749], ["H", "2i", 0.2887, 0.1393, 0.4425], ["H", "2i", 0.3728, 0.0987, 0.8916], ["H", "2i", 0.3833, 0.2319, 0.2481], ["H", "2i", 0.4897, 0.0365, 0.3356], ["O", "2i", 0.1123, 0.296, 0.1257], ["O", "2i", 0.3642, 0.8832, 0.0085], ["N", "2i", 0.0198, 0.1688, 0.6776], ["N", "2i", 0.1823, 0.0515, 0.2857], ["N", "2i", 0.2802, 0.1559, 0.813], ["N", "2i", 0.4598, 0.5235, 0.2321], ["S", "2i", 0.2706, 0.7918, 0.498]], "relaxed_in": "r²SCAN+rVV10", "starting_structure": "a measured one from the Crystallography Open Database"}, "values": {"band_gap_eV": 3.86, "gap_type": "indirect", "valence_top_at": "zone-boundary point k = (0.5, 0.5, 0)", "conduction_bottom_at": "zone-boundary point k = (0.5, 0.5, 0.5)", "least_direct_gap_eV": 3.92, "least_direct_gap_at": "zone-boundary point k = (0.5, 0.5, 0)", "band_gap_with_spin_orbit_eV": 3.86}, "ground_state": {"method": "r²SCAN+rVV10", "program": "dft", "energy_above_hull_meV_per_atom": 201, "band_gap_eV": 3.1, "magnetic_order": "none"}, "notes_on_the_results": {"notes": ["Spin–orbit coupling doesn't change the gap in r²SCAN on this structure, and so is taken not to change HSE06's.", "The remaining notes are on the crystal's structure and ground state.", "Its volume ends 6% smaller than in the measured structure from which it began. The calculation leaves out thermal and zero-point expansion."]}, "run_times": {"this_property": ["HSE06 single point with band energies (52 atoms, 12 k-points, bands at 7 k-points): 50 s on 16 vCPUs (Intel Xeon).", "r²SCAN single point, 2 runs (52 atoms): 11 s (24 k-points) and 28 s (90 k-points) on 16 vCPUs (Intel Xeon).", "r²SCAN single point with band energies, 3 runs (52 atoms, 24 k-points): from 11 s (bands at 15 k-points) to 22 s (bands at 86 k-points) on 16 vCPUs (Intel Xeon), summing to 51 s.", "r²SCAN+SOC single point with band energies (52 atoms, 24 k-points, with a search for the band edges over many further k-points): 34 s on 16 vCPUs (Intel Xeon).", "Together these used 46 vCPU-minutes.", "Of these, the runs added for a study of the band edges with spin–orbit coupling (methods run: r²SCAN, r²SCAN+SOC) used 33 vCPU-minutes.", "A calculation may also rest on runs that weren't added for it."]}}